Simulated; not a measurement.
{"formula": "V5Mo4Co", "space_group": "P4/mmm", "property": "electric field gradients and quadrupole couplings", "method": {"name": "r²SCAN", "program": "dft", "known_error": "In our tests on 74 crystals, none a known magnet or with a U, 83 quadrupole couplings lay typically 10% from the measured ones, but small ones can be far off, and in four salts with nearly degenerate d orbitals Fe's Mössbauer splittings were mostly 1.6 to 3 times too large."}, "notes": ["The gradients are for atoms at rest. Vzz is the tensor's principal value of largest size. A coupling is the size of eQVzz/h, for the isotope's tabulated quadrupole moment Q (Stone, IAEA, INDC(NDS)-0833, 2021). A site's number counts its element's sites in the structure's order.", "The gradients are those of the magnetic state, whose order, uneven filling of the orbitals or slight distortion can give a site a gradient or an asymmetry that the structure's symmetry forbids. Where it makes a site's atoms differ, the largest is given. An NQR line leaves out the hyperfine field of that order, which would split it.", "The remaining notes are on the crystal's structure and ground state.", "r²SCAN puts the magnetic metals Cr, Fe and Co too low in energy beside many of their compounds, so one that has been made can seem unstable, most of all where that element is among its competing phases.", "r²SCAN can give a metal moments that are too large, or that the real one lacks, and can choose the wrong order."], "caution": "Some of these results are doubtful; see the notes after them.", "values": {"sites": {"V1": {"Vzz_1e21_V_per_m2": 0.31, "asymmetry": 0.0, "Vzz_axis": "along c", "isotope": "51V", "quadrupole_coupling_size_MHz": 0.395, "highest_NQR_line_MHz": 0.085}, "V2": {"Vzz_1e21_V_per_m2": 0.08, "asymmetry": 0.0, "Vzz_axis": "along c", "isotope": "51V", "quadrupole_coupling_size_MHz": 0.105, "highest_NQR_line_MHz": 0.022}, "V3": {"Vzz_1e21_V_per_m2": 1.12, "asymmetry": 0.0, "Vzz_axis": "along c (towards a neighbouring V)", "isotope": "51V", "quadrupole_coupling_size_MHz": 1.4, "highest_NQR_line_MHz": 0.301}, "Mo1": {"Vzz_1e21_V_per_m2": -0.35, "asymmetry": 0.0, "isotope": "95Mo", "quadrupole_coupling_size_MHz": 0.186, "highest_NQR_line_MHz": 0.056}, "Mo2": {"Vzz_1e21_V_per_m2": 1.75, "asymmetry": 0.0, "isotope": "95Mo", "quadrupole_coupling_size_MHz": 0.931, "highest_NQR_line_MHz": 0.279}, "Co": {"Vzz_1e21_V_per_m2": -3.12, "asymmetry": 0.0, "isotope": "59Co", "quadrupole_coupling_size_MHz": 31.6, "highest_NQR_line_MHz": 6.78}}}, "structure": {"cell": {"a": 3.04, "c": 15.01}, "sites": [["V", "1a", 0, 0, 0], ["V", "2g", 0, 0, 0.2053], ["V", "2g", 0, 0, 0.4064], ["Mo", "2h", 0.5, 0.5, 0.102], ["Mo", "2h", 0.5, 0.5, 0.307], ["Co", "1d", 0.5, 0.5, 0.5]], "relaxed_in": "r²SCAN", "starting_structure": "a calculated one from the Alexandria database"}, "ground_state": {"method": "r²SCAN", "program": "dft", "energy_above_hull_meV_per_atom": 36, "magnetic_order": "ferromagnetic", "kind_of_order_is_decided_in_this_method": false}, "notes_on_the_results": {"notes": ["At V1, a coarser mesh of k-points changes the gradient by 9%.", "At V2, a coarser mesh of k-points changes the gradient by 12%.", "By Löwdin's projections, V1's d orbitals hold 3.92 electrons, and dxy + dx²−y² − (dxz + dyz)/2 − dz² is +0.01, with z along the axis of Vzz; V2's d orbitals hold 3.92 electrons, and dxy + dx²−y² − (dxz + dyz)/2 − dz² is 0.00, with z along the axis of Vzz; V3's d orbitals hold 3.94 electrons, and dxy + dx²−y² − (dxz + dyz)/2 − dz² is 0.00, with z along the axis of Vzz. These counts move charge from anions to cations, so they compare only between sites with like neighbours, and to about 0.03 electron. A positive imbalance makes Vzz more positive, but uneven p orbitals, which aren't counted, often outweigh it.", "At Mo1, Mo2 and Co, a coarser mesh of k-points may change the gradient by up to a quarter, or by 0.04 × 10²¹ V/m² where it is small.", "The remaining notes are on the crystal's structure and ground state.", "The magnetic order is undecided, since the lowest states are too close to rank with confidence."]}, "run_times": {"this_property": ["r²SCAN single point with electric field gradients, 2 runs (10 atoms, spin-polarised): 69 s (1,350 k-points) and 98 s (2,888 k-points) on 16 vCPUs (Intel Xeon).", "r²SCAN single point (10 atoms, 1,024 k-points, spin-polarised): 22 s on 16 vCPUs (AMD EPYC).", "Together these used 50 vCPU-minutes."]}}